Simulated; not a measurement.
{"subject": "Diffusion of Nb in place of Rh, with one Rh vacancy, along the Σ3 (111)[1-10] symmetric tilt boundary of RhAl (CsCl type)", "series": ["Vacancies, alone or with a guest, diffusing along the Σ3 (111)[1-10] symmetric tilt boundary of RhAl (CsCl type), in which the moving element changes", "Diffusion of Nb in place of Rh, with one Rh vacancy, along grain boundaries of RhAl (CsCl type), in which the boundary changes"], "method": "Plane-wave PAW r²SCAN, at a cutoff of 450 eV, with no spin–orbit coupling, zero-point energy, tunnelling or entropy. The periodic cell has 112 sites and one defect, 8.4 Å from its images. Its size is fixed, as are the atoms at its second boundary, 12.4 Å away. The perfect crystal's cell has 128 sites, and meshes that are about as dense. The perfect crystal's lowest form was also relaxed in r²SCAN in a cell of 432 sites. That changes its lowest energy by -0.15 eV in r²SCAN, and the segregation energies count from there. PBEsol and RPBE take r²SCAN's change. The perfect crystal's barriers are still the smaller cell's. A learned potential proposed the defect's forms and the hops between them, some of several atoms at once, within about 4.5 Å of the boundary. An optimiser of ours then relaxed on r²SCAN's forces the forms that might be lowest, and the forms and saddles of the lowest routes, aiming at 0.03 eV/Å, on 6 k-points and with a Gaussian smearing of 0.25 eV. Those runs had no spin. For some lesser hop it found only a path that stays under the route's top, and no saddle. Hops in which atoms pass from site to site in a ring round the cell, or that take an antisite about half its width from the rest of the defect, were left out. Each relaxed hop was traced from end to end, in steps that move no atom by more than about 1 Å, so a short one may have no points but its ends and its top. No frequencies were calculated. Each energy is a single point on 39 k-points, with a search for lower electronic states, extrapolated from a smearing of 0.15 eV. There the program solves a few k-points and interpolates to the rest, and the search's trials take a coarser mesh. The other methods are such single points on r²SCAN's deciding structures, on 39 k-points, scaled to their own volume of RhAl: PBEsol (360 eV, lengths × 0.9977) and RPBE (360 eV, lengths × 1.0142). Lengths, charges and moments are r²SCAN's. A route is a chain of hops that carries Nb on without end, at least partly along the named direction, and its migration barrier is its highest point over that defect's lowest form. A guest and its vacancy or extra atom travel together, within about half the cell's width, so routes on which they part are left out. Of the host's atoms only Rh was sent from site to site, so forms and routes with antisites weren't sought, though any that turned up count. They could raise or lower the barrier. Each migration barrier counts from the lowest state in its own cell, so where the boundary binds the mover it can have a higher one than the crystal and still carry more.", "known_errors": "In random cases without a gap, a second search, twice as hard and on another potential, changed the easiest direction's value by 0.03 eV on average (2% of the mean value), and by over 0.1 eV in 4 of 32, and the other direction's by 0.02 eV on average (1% of the mean value), and by over 0.1 eV in 3 of 32. In tests, mostly of metals' grain boundaries, a new search in a cell of about twice the area changed the easiest direction's value by 0.15 eV on average (8% of the mean value), and by over 0.1 eV in 7 of 12, and the other direction's by 0.13 eV on average (6% of the mean value), and by over 0.1 eV in 3 of 11. One ordered boundary or interface at 0 K isn't a real one, which is more disordered and has many routes. ", "lab_check": "Too few measurements could be compared to pass or fail our migration barriers in conducting compounds. The mean error of r²SCAN was 1.56 eV for 3 loosely measured activation energies of guests in films of TiN (205% of their size, with all of ours too high). Such measurements disagree widely, and a film may have open gaps between its grains.", "clean_boundary": {"method": "r²SCAN", "crystal": "CsCl type", "sigma": 3, "disorientation_deg": 60.0, "energy_J_m2": 1.667, "excess_volume_A": 0.4, "work_of_separation_J_m2": 3.26, "roomiest_hole_radius_A": 2.08, "roomiest_hole_radius_in_the_bulk_A": 1.67, "repeat_in_coincidence_cells": 1, "found_by": "A search of 989 trials on interatomic potentials, ranked by the learned PET-MAD, varied the grains' slide, the boundary's number of atoms and its repeat, at the crystal's composition. r²SCAN relaxed the lowest candidates, and this is the lowest of those that ended soundly, or the simplest that ties with it."}, "doubts": ["Some of these results are doubtful; see the notes after them."], "in_the_perfect_crystal": [{"defect": "Nb in place of Rh, with one Rh vacancy", "searched": {"PET-MAD": {"starts": 20, "forms": 4, "paths": 12}, "r²SCAN": {"forms": 2, "paths": 2}}, "forms": [{"form": "A", "Nb": {"neighbours_A": {"Al": [2.64, 2.64, 2.64, 2.64, 2.64, 2.64, 2.66, 2.66], "Rh": [2.97, 2.98, 3.01, 3.01, 3.04, 3.05]}, "next_atom_beyond_those_A": 4.2, "Voronoi_volume_A3": 14.1, "from_the_nearest_Rh_site_A": 0.05, "Bader_charge_e": -0.39, "moment_muB": 1.21}, "emptiest_Rh_site_before_it_was_emptied": {"neighbours_A": {"Al": [2.58, 2.58, 2.58, 2.58, 2.58, 2.58, 2.58, 2.58], "Rh": [2.98, 2.98, 2.98, 2.98, 2.98, 2.98]}, "next_atom_beyond_those_A": 4.21, "Voronoi_volume_A3": 13.2}, "nearest_atom_to_that_site_now_A": 2.44, "Nb_to_that_A": 4.16, "over_the_lowest_form_eV": {"r²SCAN": 0.0}}, {"form": "B", "Nb": {"neighbours_A": {"Al": [2.62, 2.62, 2.62, 2.62, 2.63, 2.63, 2.63, 2.63], "Rh": [2.99, 2.99, 3.0, 3.0, 3.0]}, "next_atom_beyond_those_A": 4.21, "Voronoi_volume_A3": 14.0, "from_the_nearest_Rh_site_A": 0.02, "Bader_charge_e": -1.05, "moment_muB": 0.96}, "emptiest_Rh_site_before_it_was_emptied": {"neighbours_A": {"Al": [2.58, 2.58, 2.58, 2.58, 2.58, 2.58, 2.58, 2.58], "Rh": [2.98, 2.98, 2.98, 2.98, 2.98, 2.98]}, "next_atom_beyond_those_A": 4.21, "Voronoi_volume_A3": 13.2}, "nearest_atom_to_that_site_now_A": 2.48, "Nb_to_that_A": 3.0, "over_the_lowest_form_eV": {"r²SCAN": 0.83}}], "main_hops": [{"hop": 1, "between_forms": ["B", "B"], "atoms_that_move_A": [["Nb", 3.02]], "Nb_at_the_top": {"neighbours_A": {"Al": [2.45, 2.45, 2.45, 2.45]}, "next_atom_beyond_those_A": 3.32, "Voronoi_volume_A3": 17.9, "Bader_charge_e": -0.45, "moment_muB": 0.65}, "top_over_its_two_ends_eV": {"r²SCAN": [1.72, 1.72]}, "top_over_the_lowest_form_eV": {"r²SCAN": 2.55}}, {"hop": 2, "between_forms": ["A", "B"], "atoms_that_move_A": [["Rh", 3.05]], "Rh_at_the_top": {"neighbours_A": {"Al": [2.32, 2.32, 2.34, 2.34]}, "next_atom_beyond_those_A": 3.26, "Voronoi_volume_A3": 17.0, "Bader_charge_e": -1.77, "moment_muB": 0.01}, "top_over_its_two_ends_eV": {"r²SCAN": [3.73, 2.9]}, "top_over_the_lowest_form_eV": {"r²SCAN": 3.73}}], "lowest_route_in_any_direction": {"hops_in_a_repeat": 5, "repeat_A": 2.98, "highest_hop": 2, "migration_barrier_eV": {"r²SCAN": 3.73, "PBEsol": 3.55, "RPBE": 3.2}}}], "at_the_boundary": [{"defect": "Nb in place of Rh, with one Rh vacancy", "searched": {"PET-MAD": {"starts": 47, "forms": 36, "paths": 95}, "r²SCAN": {"forms": 10, "paths": 7, "further_tops_looked_at": 3}}, "forms": [{"form": "A", "Nb": {"height_A": 1.23, "neighbours_A": {"Rh": [2.61, 2.83, 2.83, 3.09, 3.31, 3.31], "Al": [2.73, 2.77, 2.82, 2.83, 2.96, 2.96, 3.18, 3.28, 3.29]}, "next_atom_beyond_those_A": 3.57, "Voronoi_volume_A3": 16.7, "from_the_nearest_Rh_site_A": 0.73, "moment_muB": 0.51}, "emptiest_Rh_site_before_it_was_emptied": {"height_A": 1.93, "neighbours_A": {"Al": [2.53, 2.53, 2.53, 2.55, 2.55, 2.55, 2.55], "Rh": [2.99, 2.99, 2.99, 3.11, 3.11, 3.11]}, "next_atom_beyond_those_A": 3.87, "Voronoi_volume_A3": 14.4}, "nearest_atom_to_that_site_now_A": 1.87, "Nb_to_that_A": 4.27, "over_the_lowest_form_eV": {"r²SCAN": 0.0}}, {"form": "B", "Nb": {"height_A": 0.08, "neighbours_A": {"Al": [2.77, 2.78, 2.78, 2.79, 2.85, 2.9, 2.9, 2.91], "Rh": [3.04, 3.04, 3.05, 3.17, 3.17, 3.18]}, "next_atom_beyond_those_A": 4.21, "Voronoi_volume_A3": 17.5, "from_the_nearest_Rh_site_A": 0.08, "moment_muB": 0.84}, "emptiest_Rh_site_before_it_was_emptied": {"height_A": 1.93, "neighbours_A": {"Al": [2.53, 2.53, 2.53, 2.55, 2.55, 2.55, 2.55], "Rh": [2.99, 2.99, 2.99, 3.11, 3.11, 3.11]}, "next_atom_beyond_those_A": 3.87, "Voronoi_volume_A3": 14.4}, "nearest_atom_to_that_site_now_A": 2.31, "Nb_to_that_A": 5.2, "over_the_lowest_form_eV": {"r²SCAN": 0.1}}, {"form": "C", "Nb": {"height_A": 0.05, "neighbours_A": {"Al": [2.75, 2.77, 2.78, 2.78, 2.8, 2.8, 2.8, 2.83], "Rh": [3.05, 3.05, 3.11, 3.12, 3.12, 3.16]}, "next_atom_beyond_those_A": 4.18, "Voronoi_volume_A3": 17.0, "from_the_nearest_Rh_site_A": 0.07, "moment_muB": 0.61}, "emptiest_Rh_site_before_it_was_emptied": {"height_A": 3.68, "neighbours_A": {"Al": [2.46, 2.54, 2.56, 2.56, 2.56, 2.62, 2.62, 2.62], "Rh": [2.96, 2.96, 2.96, 2.99, 2.99, 2.99]}, "next_atom_beyond_those_A": 4.18, "Voronoi_volume_A3": 13.0}, "nearest_atom_to_that_site_now_A": 2.26, "Nb_to_that_A": 4.34, "over_the_lowest_form_eV": {"r²SCAN": 0.11}}, {"form": "D", "Nb": {"height_A": 0.05, "neighbours_A": {"Al": [2.75, 2.76, 2.76, 2.77, 2.77, 2.77, 2.78, 2.79], "Rh": [3.07, 3.08, 3.08, 3.15, 3.15]}, "next_atom_beyond_those_A": 4.18, "Voronoi_volume_A3": 17.3, "from_the_nearest_Rh_site_A": 0.05, "moment_muB": 0.68}, "emptiest_Rh_site_before_it_was_emptied": {"height_A": 1.93, "neighbours_A": {"Al": [2.53, 2.53, 2.53, 2.55, 2.55, 2.55, 2.55], "Rh": [2.99, 2.99, 2.99, 3.11, 3.11, 3.11]}, "next_atom_beyond_those_A": 3.87, "Voronoi_volume_A3": 14.4}, "nearest_atom_to_that_site_now_A": 2.44, "Nb_to_that_A": 3.14, "over_the_lowest_form_eV": {"r²SCAN": 0.34}}, {"form": "E", "Nb": {"height_A": 1.39, "neighbours_A": {"Al": [2.63, 2.63, 2.67, 2.7, 2.77, 2.77, 3.03], "Rh": [3.0, 3.0]}, "next_atom_beyond_those_A": 3.29, "Voronoi_volume_A3": 17.7, "from_the_nearest_Rh_site_A": 0.56}, "emptiest_Rh_site_before_it_was_emptied": {"height_A": 0.0, "neighbours_A": {"Al": [2.71, 2.71, 2.72, 2.72, 2.72, 2.72, 2.72, 2.72], "Rh": [3.11, 3.11, 3.11, 3.11, 3.11, 3.11]}, "next_atom_beyond_those_A": 4.21, "Voronoi_volume_A3": 16.2}, "nearest_atom_to_that_site_now_A": 2.69, "Nb_to_that_A": 2.7, "over_the_lowest_form_eV": {"r²SCAN": 1.64}}, {"form": "F", "Nb": {"height_A": 1.26, "neighbours_A": {"Rh": [2.58, 2.58, 2.81], "Al": [2.75, 2.75, 2.84, 2.84, 2.86]}, "next_atom_beyond_those_A": 3.26, "Voronoi_volume_A3": 17.5, "from_the_nearest_Rh_site_A": 1.0}, "antisites": ["Al on Rh, 2.7 Å from the empty site"], "atoms_between_sites": ["Nb", "Rh"], "element_of_the_empty_site": "Al", "emptiest_Rh_site_before_it_was_emptied": {"height_A": 0.0, "neighbours_A": {"Al": [2.71, 2.71, 2.72, 2.72, 2.72, 2.72, 2.72, 2.72], "Rh": [3.11, 3.11, 3.11, 3.11, 3.11, 3.11]}, "next_atom_beyond_those_A": 4.21, "Voronoi_volume_A3": 16.2}, "nearest_atom_to_that_site_now_A": 0.51, "Nb_to_that_A": 4.32, "host_atoms_well_off_their_sites": 2, "over_the_lowest_form_eV": {"r²SCAN": 2.03}}], "main_hops": [{"hop": 1, "between_forms": ["E", "D"], "atoms_that_move_A": [["Nb", 2.72]], "Nb_at_the_top": {"height_A": 0.62, "neighbours_A": {"Al": [2.57, 2.57, 2.68, 2.82, 2.82], "Rh": [2.78]}, "next_atom_beyond_those_A": 3.25, "Voronoi_volume_A3": 20.3, "moment_muB": 1.02}, "top_over_its_two_ends_eV": {"r²SCAN": [0.69, 2.0]}, "top_over_the_lowest_form_eV": {"r²SCAN": 2.33}}, {"hop": 2, "between_forms": ["A", "F"], "atoms_that_move_A": [["Al", 2.09], ["Rh", 2.05], ["Nb", 0.94], ["Al", 0.82]], "Nb_at_the_top": {"height_A": 1.36, "neighbours_A": {"Rh": [2.56, 2.73, 2.84], "Al": [2.69, 2.72, 2.76, 2.8, 2.93, 3.17]}, "next_atom_beyond_those_A": 3.35, "Voronoi_volume_A3": 17.6, "moment_muB": 0.36}, "top_over_its_two_ends_eV": {"r²SCAN": [2.55, 0.53]}, "top_over_the_lowest_form_eV": {"r²SCAN": 2.55}}], "lowest_route_along_[1-10]": {"hops_in_a_repeat": 16, "repeat_A": {"[1-10]": 2.11, "[11-2]": 3.65}, "highest_hop": 2, "migration_barrier_eV": {"r²SCAN": 2.55, "PBEsol": 2.51, "RPBE": 2.18}}, "lowest_route_along_[11-2]": {"hops_in_a_repeat": 16, "repeat_A": {"[1-10]": 2.11, "[11-2]": 3.65}, "highest_hop": 2, "migration_barrier_eV": {"r²SCAN": 2.55, "PBEsol": 2.51, "RPBE": 2.18}}}], "result": {"in the perfect crystal": {"migration_barrier_eV": {"r²SCAN": 3.73, "PBEsol": 3.55, "RPBE": 3.2}}, "along [1-10]": {"migration_barrier_eV": {"r²SCAN": 2.55, "PBEsol": 2.51, "RPBE": 2.18}}, "along [11-2]": {"migration_barrier_eV": {"r²SCAN": 2.55, "PBEsol": 2.51, "RPBE": 2.18}}, "segregation_energy_eV_negative_if_bound": {"r²SCAN": -1.46, "PBEsol": -1.57, "RPBE": -1.25}, "easiest_top_over_the_lowest_state_in_the_perfect_crystal_eV": {"r²SCAN": 1.09, "PBEsol": 0.94, "RPBE": 0.92}, "easiest_direction_less_the_perfect_crystal_eV": {"r²SCAN": -1.18, "PBEsol": -1.04, "RPBE": -1.03}, "agreement": "The methods agree on the sign. In r²SCAN, PBEsol and RPBE the migration barrier is lower along the boundary. They span 0.15 eV, or 13% of the largest.", "with_the_segregation_energy_counted": {"about": "That difference plus the segregation energy is the change in the activation energy of the flux that this defect carries, while it's dilute and in equilibrium with the perfect crystal. A strongly bound one soon fills its sites, and then gains less. Another defect may carry more.", "easiest_direction_less_the_perfect_crystal_eV": {"r²SCAN": -2.64, "PBEsol": -2.61, "RPBE": -2.28}, "agreement": "The methods agree on the sign. In r²SCAN, PBEsol and RPBE that flux has a lower activation energy along the boundary. They span 0.36 eV, or 14% of the largest."}, "log10_rates": {"about": "The common logarithm of (kT/h) exp(−E/kT), per second, with that migration barrier as E. The prefactor is assumed, and entropies and correlation are left out, so it may be off by a few powers of ten. It's for a defect that is already there.", "at_100_C": {"easiest direction": {"r²SCAN": -21.5, "PBEsol": -21.0, "RPBE": -16.6, "spread": 4.9}, "perfect crystal": {"r²SCAN": -37.5, "PBEsol": -35.1, "RPBE": -30.3, "spread": 7.2}}, "at_400_C": {"easiest direction": {"r²SCAN": -5.9, "PBEsol": -5.6, "RPBE": -3.2, "spread": 2.7}, "perfect crystal": {"r²SCAN": -14.8, "PBEsol": -13.4, "RPBE": -10.8, "spread": 4.0}}}}, "structures": {"of": "Nb in place of Rh, with one Rh vacancy, at the boundary, relaxed in r²SCAN", "cell_A": [[8.4246, 0.0, 0.0], [4.2123, 7.2959, 0.0], [0.0, 0.0, 24.8671]], "boundary_at_z_A": 12.43, "symbols": "Al Al Al Al Al Al Al Al Rh Rh Rh Rh Rh Rh Rh Rh Rh Rh Rh Rh Al Al Al Al Al Al Al Al Al Al Al Al Al Al Al Al Al Al Al Al Al Al Al Al Al Al Al Al Al Al Al Al Al Al Al Al Al Al Al Al Al Al Al Al Al Al Al Al Rh Rh Rh Rh Rh Rh Rh Rh Rh Rh Rh Rh Rh Rh Rh Rh Rh Rh Rh Rh Rh Rh Rh Rh Rh Rh Rh Rh Rh Rh Rh Rh Rh Rh Rh Rh Rh Rh Rh Rh Rh Rh Nb", "lowest_form_A": [[0.0, 0.0, 1.22], [0.0, 0.0, 23.64], [2.11, 3.65, 1.22], [2.11, 3.65, 23.64], [4.21, 0.0, 1.22], [4.21, 0.0, 23.64], [6.32, 3.65, 1.22], [6.32, 3.65, 23.64], [2.11, 1.22, 0.0], [4.21, 2.43, 1.93], [4.21, 2.43, 22.93], [4.21, 4.86, 0.0], [6.32, 6.08, 1.93], [6.32, 6.08, 22.93], [6.32, 1.22, 0.0], [8.43, 2.43, 1.93], [8.43, 2.43, 22.93], [8.43, 4.86, 0.0], [10.53, 6.08, 1.93], [10.53, 6.08, 22.93], [2.11, 1.21, 2.72], [4.22, 2.43, 4.49], [0.02, -0.01, 6.24], [2.11, 1.21, 8.03], [4.26, 2.4, 9.72], [-0.07, -0.67, 11.16], [-0.02, 0.08, 13.54], [4.18, 2.45, 15.13], [2.09, 1.22, 16.89], [-0.01, 0.0, 18.62], [4.2, 2.44, 20.38], [2.1, 1.22, 22.15], [4.21, 4.86, 2.72], [6.32, 6.08, 4.49], [2.12, 3.64, 6.25], [4.22, 4.85, 8.07], [6.37, 6.05, 9.72], [2.67, 4.05, 11.16], [2.02, 3.62, 13.53], [6.28, 6.09, 15.13], [4.19, 4.87, 16.87], [2.1, 3.65, 18.62], [6.31, 6.08, 20.38], [4.21, 4.86, 22.15], [6.32, 1.21, 2.72], [8.43, 2.43, 4.48], [4.22, -0.0, 6.23], [6.35, 1.21, 7.97], [8.4, 2.44, 9.67], [4.33, -0.07, 11.2], [4.19, 0.01, 13.65], [8.41, 2.44, 15.13], [6.3, 1.22, 16.9], [4.2, 0.0, 18.64], [8.42, 2.43, 20.38], [6.32, 1.22, 22.15], [8.43, 4.86, 2.72], [10.54, 6.07, 4.48], [6.33, 3.64, 6.23], [8.44, 4.84, 7.98], [10.49, 6.1, 9.61], [6.22, 3.7, 11.19], [6.3, 3.65, 13.65], [10.52, 6.08, 15.13], [8.41, 4.87, 16.9], [6.3, 3.65, 18.64], [10.52, 6.08, 20.38], [8.42, 4.86, 22.15], [0.0, -0.0, 3.69], [2.12, 1.21, 5.37], [4.22, 2.43, 7.1], [0.04, 0.0, 8.81], [4.24, 2.38, 12.43], [2.1, 1.22, 14.29], [-0.01, 0.01, 16.05], [4.2, 2.44, 17.77], [2.1, 1.22, 19.49], [-0.0, 0.0, 21.18], [2.11, 3.64, 3.69], [4.22, 4.86, 5.38], [6.32, 6.07, 7.1], [2.12, 3.6, 8.82], [6.38, 6.07, 12.43], [4.19, 4.87, 14.29], [2.09, 3.64, 16.05], [6.3, 6.08, 17.77], [4.2, 4.87, 19.49], [2.1, 3.65, 21.18], [4.22, -0.0, 3.68], [6.32, 1.2, 5.37], [8.44, 2.42, 7.05], [4.2, 0.0, 8.78], [6.39, 1.19, 10.56], [8.37, 2.46, 12.45], [6.29, 1.23, 14.36], [4.19, 0.01, 16.1], [8.41, 2.44, 17.77], [6.31, 1.22, 19.49], [4.21, 0.0, 21.18], [6.32, 3.64, 3.68], [8.44, 4.86, 5.37], [10.55, 6.07, 7.09], [6.34, 3.63, 8.76], [8.48, 4.81, 10.56], [10.5, 6.09, 12.48], [8.39, 4.87, 14.36], [6.29, 3.66, 16.1], [10.52, 6.08, 17.77], [8.42, 4.87, 19.49], [6.31, 3.65, 21.18], [1.93, 1.32, 11.2]], "top_of_the_easiest_route_A": [[0.0, 0.0, 1.22], [0.0, 0.0, 23.64], [2.11, 3.65, 1.22], [2.11, 3.65, 23.64], [4.21, 0.0, 1.22], [4.21, 0.0, 23.64], [6.32, 3.65, 1.22], [6.32, 3.65, 23.64], [2.11, 1.22, 0.0], [4.21, 2.43, 1.93], [4.21, 2.43, 22.93], [4.21, 4.86, 0.0], [6.32, 6.08, 1.93], [6.32, 6.08, 22.93], [6.32, 1.22, 0.0], [8.43, 2.43, 1.93], [8.43, 2.43, 22.93], [8.43, 4.86, 0.0], [10.53, 6.08, 1.93], [10.53, 6.08, 22.93], [2.1, 1.21, 2.71], [4.2, 2.4, 4.47], [-0.02, -0.03, 6.2], [2.1, 1.16, 7.98], [4.26, 2.5, 9.64], [0.07, 0.11, 11.12], [0.11, 0.1, 13.62], [4.26, 2.51, 15.22], [2.13, 1.27, 16.94], [0.02, 0.04, 18.66], [4.22, 2.45, 20.4], [2.11, 1.22, 22.16], [4.21, 4.86, 2.71], [6.31, 6.06, 4.47], [2.09, 3.6, 6.19], [4.18, 4.81, 7.99], [6.19, 5.93, 9.62], [2.15, 3.61, 11.1], [2.15, 3.68, 13.64], [6.35, 6.16, 15.2], [4.24, 4.91, 16.97], [2.12, 3.69, 18.66], [6.33, 6.1, 20.4], [4.22, 4.87, 22.17], [6.31, 1.21, 2.71], [8.41, 2.4, 4.47], [4.2, -0.04, 6.26], [6.27, 1.13, 7.99], [8.42, 2.34, 9.71], [4.94, -1.66, 12.22], [4.15, 0.34, 13.56], [8.44, 2.5, 15.17], [6.34, 1.26, 16.91], [4.23, 0.04, 18.65], [8.44, 2.45, 20.4], [6.32, 1.22, 22.16], [8.42, 4.86, 2.7], [10.52, 6.06, 4.48], [6.3, 3.6, 6.19], [8.41, 4.83, 7.85], [10.54, 6.0, 9.73], [6.24, 3.61, 11.18], [6.38, 3.67, 13.68], [10.58, 6.13, 15.05], [8.46, 4.92, 16.97], [6.34, 3.68, 18.68], [10.54, 6.1, 20.39], [8.43, 4.87, 22.16], [-0.01, -0.02, 3.67], [2.1, 1.18, 5.34], [4.18, 2.38, 7.04], [0.0, -0.02, 8.72], [4.2, 2.67, 12.46], [2.11, 1.31, 14.39], [0.02, 0.06, 16.12], [4.23, 2.47, 17.82], [2.12, 1.25, 19.52], [0.01, 0.02, 21.2], [2.1, 3.63, 3.67], [4.2, 4.83, 5.34], [6.29, 6.03, 7.04], [2.06, 3.56, 8.7], [6.43, 6.08, 12.5], [4.33, 4.89, 14.51], [2.12, 3.72, 16.12], [6.34, 6.13, 17.82], [4.23, 4.89, 19.53], [2.12, 3.67, 21.2], [4.21, -0.02, 3.67], [6.29, 1.18, 5.35], [8.4, 2.38, 7.02], [4.14, -0.04, 8.82], [6.26, 1.11, 10.58], [8.53, 2.53, 12.42], [6.35, 1.26, 14.36], [4.24, 0.06, 16.09], [8.45, 2.47, 17.82], [6.33, 1.24, 19.52], [4.22, 0.02, 21.19], [6.31, 3.63, 3.66], [8.41, 4.84, 5.32], [10.53, 6.03, 7.06], [6.27, 3.55, 8.68], [8.29, 4.74, 10.28], [11.53, 5.66, 12.25], [8.42, 4.95, 14.44], [6.36, 3.69, 16.18], [10.55, 6.13, 17.8], [8.44, 4.9, 19.53], [6.33, 3.66, 21.2], [2.68, 0.87, 11.08]]}, "notes_on_the_results": {"doubts": ["For Nb in place of Rh, with one Rh vacancy, at the boundary: its route along [1-10] passes a form with an atom on another element's site, and such routes weren't sought systematically.", "For Nb in place of Rh, with one Rh vacancy, at the boundary: its route along [11-2] passes a form with an atom on another element's site, and such routes weren't sought systematically.", "For Nb in place of Rh, with one Rh vacancy, in the perfect crystal: the final single point at its lowest form is magnetic, which lowers it by 0.11 eV in r²SCAN, and it wasn't relaxed in that state."]}, "run_times": ["search for forms and paths on the learned potential PET-MAD (111 atoms): 657 s on 16 vCPUs (Intel Xeon 6975P-C).", "force constants on the learned potential PET-MAD, from which DFT's optimiser starts, 5 runs (111 atoms): 37 to 166 s each on 8 vCPUs (AMD EPYC 9755).", "r²SCAN relaxations of forms, paths and saddles in the DFT code, 5 runs (111 atoms): 19 to 114 s each on one H100.", "search for forms and paths on the learned potential PET-MAD, 9 runs (111 to 127 atoms): 1 to 546 s each on 8 vCPUs (AMD EPYC 9755).", "r²SCAN single point, with a search for lower electronic states, in the DFT code, in which at least one calculation stopped for want of memory, 6 runs (111 atoms): 824 to 1,370 s each on 8 vCPUs (AMD EPYC 9755).", "r²SCAN single point, with a search for lower electronic states, in the DFT code, 13 runs (111 to 432 atoms): 25 to 126 s each on one H100.", "r²SCAN single point, with a search for lower electronic states, in the DFT code, 3 runs (111 to 112 atoms): 736 to 1,202 s each on 8 vCPUs (AMD EPYC 9755, Intel Xeon).", "PBEsol stresses of the perfect crystal, for its lattice, in the DFT code (2 atoms): 10 s on 16 vCPUs (AMD EPYC).", "PBEsol single point, with a search for lower electronic states, in the DFT code, 3 runs (111 to 112 atoms): 338 to 471 s each on 8 vCPUs (AMD EPYC 9755, Intel Xeon).", "RPBE stresses of the perfect crystal, for its lattice, in the DFT code (2 atoms): 8 s on 16 vCPUs (AMD EPYC).", "RPBE single point, with a search for lower electronic states, in the DFT code, 3 runs (111 to 112 atoms): 334 to 502 s each on 8 vCPUs (AMD EPYC, AMD EPYC 9755).", "r²SCAN relaxations of forms, paths and saddles in the DFT code, 4 runs (127 atoms): 452 to 1,046 s each on 8 vCPUs (AMD EPYC 9755).", "PBEsol single point, with a search for lower electronic states, in the DFT code, 2 runs (127 atoms): 19 to 26 s each on one H100.", "RPBE single point, with a search for lower electronic states, in the DFT code, 2 runs (127 atoms): 22 to 40 s each on one H100.", "r²SCAN single point, with a search for lower electronic states, in the DFT code (128 atoms): 207 s on 16 vCPUs (AMD EPYC).", "PBEsol single point, with a search for lower electronic states, in the DFT code (128 atoms): 87 s on 16 vCPUs (AMD EPYC).", "RPBE single point, with a search for lower electronic states, in the DFT code (128 atoms): 80 s on 16 vCPUs (AMD EPYC).", "r²SCAN relaxation (127 atoms): 424 s on 8 vCPUs (AMD EPYC 9755).", "r²SCAN relaxation (431 atoms): 28 s on one H100."]}